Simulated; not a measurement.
{"reaction": "Zr(OMe)3(OiPr) → Zr(OMe)3 + OiPr", "what": "Loss of OiPr from isopropoxotrimethoxozirconium as a radical, in the gas", "ligands": {"OMe": "methoxo", "OiPr": "isopropoxo"}, "about": "Each species is calculated as one uncharged molecule in vacuum, in its lowest form found, whatever its form in a real solid, liquid or vapour. Molecules are chosen to fill series, and some have never been made.", "series": ["Loss of OiPr from M(OMe)3(OiPr) as a radical, in the gas", "Loss of X from Zr(OMe)3X as a radical, in the gas", "Loss of OiPr from Zr(OiPr)Z3 as a radical, in the gas"], "method": {"program": "The DFT code, in Gaussian basis sets, with all electrons and scalar relativity (X2C).", "structures": "Shapes, conformers and spins were searched with the learned potential OrbMol-v2. The lowest few of each spin were then relaxed in PBE0-D3(BJ), which also gave the harmonic vibrations. That used x2c-TZVPPall on C and H, and the energies' basis on other atoms.", "energies": "Single points on those structures, each with a search for lower electronic states, in x2c-TZVPPall (quadruple zeta from K on) with added diffuse functions, and with no counterpoise correction. Open shells are unrestricted, and so is a singlet where that lowers it. Each species has the spin that is lowest in ωB97M-V, which is the main method. ωB97M(2) is a double hybrid. Its second-order term can fail badly for a partly filled d shell, above all in the first row.", "CCSD(T)": "On restricted Hartree–Fock orbitals, in x2c-TZVPPall, plus MP2's change on going to x2c-QZVPPall with added diffuse functions. Hf to Hg instead have cc-pwCVTZ-PP and cc-pwCVQZ-PP, with core potentials. The valence is correlated, with any shells just under it, and the rest is frozen. It isn't extrapolated to a complete basis.", "thermal_terms": "An ideal gas at 1 bar, of rigid rotors with PBE0-D3(BJ)'s unscaled harmonic vibrations. The entropy of modes under about 100 cm⁻¹ is damped by Grimme's formula. Only one conformer counts, so entropies and free energies of floppy molecules are rough. All the methods share these terms, and the spin–orbit shift.", "charges_and_bond_orders": "Intrinsic charges and spin populations come from the DFT code's own form of intrinsic atomic orbitals, and bond orders are Wiberg–Mayer indices in similar orbitals.", "spin_orbit_coupling": "Its shift is that of self-consistent two-component PBE0, in a triple-zeta basis with spin–orbit core potentials on heavy atoms. A light degenerate radical has its first-order lowering instead, and a free F, Cl or Br atom has its hydride's shift plus that lowering (an atom's from the DFT code's built-in PBE atom)."}, "check_against_measurements": "This reaction counts as unchecked, as the check had too few cases like it. On 30 measured transition metals' bond enthalpies (nearly all to F, Cl or methyl, and none of them to Zr or Hf), ωB97M-V is off by a mean of 18 kJ/mol (4.8%), and passes the marks that were set beforehand.", "check_of_the_search": "Of 139 random reactions that were searched again, with 2.5 times the effort and other random starts, 0 of 263 species and 2 of 32 saddles came out over 4 kJ/mol lower. The largest fall in a barrier was 41 kJ/mol (13%). The reaction enthalpies moved by a mean of 0.1 kJ/mol (0.04%). That leaves out 1 whose repeat hadn't ended.", "products_less_reactants": {"enthalpy_at_298_K_kJ_per_mol": {"ωB97M-V": 475.0, "PBE0-D3(BJ)": 457.5, "r²SCAN-D4": 452.3, "ωB97M(2)": 477.7, "CCSD(T)": 482.9}, "agreement": "The 5 values agree on its sign. They span 31 kJ/mol, or 6% of ωB97M-V's.", "its_parts_kJ_per_mol": {"ωB97M-V electronic energy": 484.7, "spin–orbit shift": -0.1, "PBE0-D3(BJ) zero-point energy": -9.0, "heating to 298 K": -0.6}, "PBE0-D3(BJ)_entropy_at_298_K_J_per_mol_K": 179, "ωB97M-V_Gibbs_energy_at_1_bar_kJ_per_mol": {"298 K": 422, "500 K": 381, "700 K": 340}, "D3(BJ)_dispersion's_part_of_PBE0's_value_kJ_per_mol": 11.9}, "the_broken_bond_in_PBE0-D3(BJ)": {"ligand": "OiPr", "distances_Å": {"Zr–O": 1.925}, "bond_order": 0.96, "relaxed_force_constant_N_per_m": 367, "ligand's_intrinsic_charge_e": -0.39, "ligand's_Bader_charge_e": -0.66, "electronic_energy_to_part_the_unrelaxed_fragments_kJ_per_mol": 502, "their_relaxation_afterwards_kJ_per_mol": {"the rest": -30, "the ligand": -5}}, "ceilings_on_the_rate": {"method": "A rough ceiling, as no path was searched: the equilibrium constant, times the rate at which the two products would rejoin if every collision of hard spheres 5 Å across did so, and at most kT/h. A barrier to rejoining, a change of spin or the need to line up makes the real rate lower, perhaps by powers of ten. It's the forward rate alone, in the high-pressure limit, so a small molecule at a reactor's pressure can be far slower, and a surface far faster. The rates aren't checked against measurements, and an error of 10 kJ/mol changes one 8-fold at 300 °C. The methods share their entropies, whose error can be tenfold too, and isn't in the spread.", "200 °C": {"log10_of_the_rate_per_s": {"ωB97M-V": -32.9, "PBE0-D3(BJ)": -31.0, "r²SCAN-D4": -30.4, "ωB97M(2)": -33.2, "CCSD(T)": -33.8}, "spread_across_methods_in_powers_of_ten": 3.4, "in_ωB97M-V": {"set_by": "the products' parting", "ΔH_kJ_per_mol": 473, "log10_of_the_prefactor_of_exp(−ΔH/RT)_per_s": 19.3}}, "300 °C": {"log10_of_the_rate_per_s": {"ωB97M-V": -23.7, "PBE0-D3(BJ)": -22.1, "r²SCAN-D4": -21.6, "ωB97M(2)": -23.9, "CCSD(T)": -24.4}, "spread_across_methods_in_powers_of_ten": 2.8, "in_ωB97M-V": {"set_by": "the products' parting", "ΔH_kJ_per_mol": 472, "log10_of_the_prefactor_of_exp(−ΔH/RT)_per_s": 19.4}}, "400 °C": {"log10_of_the_rate_per_s": {"ωB97M-V": -17.2, "PBE0-D3(BJ)": -15.8, "r²SCAN-D4": -15.4, "ωB97M(2)": -17.4, "CCSD(T)": -17.8}, "spread_across_methods_in_powers_of_ten": 2.4, "in_ωB97M-V": {"set_by": "the products' parting", "ΔH_kJ_per_mol": 471, "log10_of_the_prefactor_of_exp(−ΔH/RT)_per_s": 19.4}}}, "species": [{"species": "Zr(OMe)3(OiPr)", "name": "isopropoxotrimethoxozirconium", "formula": "C6H16O4Zr", "spin": "singlet", "starts_relaxed": {"by the learned potential": 40, "by DFT, until clearly higher": 3}, "in_PBE0-D3(BJ)": {"bonds_to_the_centre": [{"ligand": "OMe", "count": 3, "distances_Å": {"Zr–O": 1.926}, "bond_order": 0.94, "relaxed_force_constant_N_per_m": 376, "ligand's_intrinsic_charge_e": -0.4}, {"ligand": "OiPr", "count": 1, "distances_Å": {"Zr–O": 1.925}, "bond_order": 0.96, "relaxed_force_constant_N_per_m": 367, "ligand's_intrinsic_charge_e": -0.39}], "angles_degrees": {"O–Zr–O": [109, 110]}, "centre's_charge_e": {"intrinsic": 1.6, "Bader": 2.65}, "dipole_moment_D": 0.2, "highest_filled_level_eV": -7.47, "orbital_gap_eV": 7.19, "zero_point_energy_kJ_per_mol": 581.6, "entropy_at_298_K_J_per_mol_K": 591, "strongest_harmonic_infrared_bands_[cm⁻¹,km/mol]": [[521, 280], [1204, 559], [1214, 1417], [2999, 396], [3066, 241]], "atoms_Å": "Zr 0.000 0.000 0.000; C 0.353 -1.596 -2.879; O 0.195 -0.935 -1.673; H -0.566 -1.551 -3.472; H 0.600 -2.651 -2.716; H 1.160 -1.146 -3.468; C -0.096 -2.170 2.498; O -0.064 -1.264 1.452; H 0.017 -3.196 2.131; H -1.046 -2.106 3.041; H 0.715 -1.973 3.209; C -2.773 1.807 -0.041; O -1.624 1.034 -0.020; H -3.437 1.541 0.789; H -2.529 2.871 0.046; H -3.324 1.660 -0.977; C 1.949 3.471 0.744; C 2.521 2.076 0.573; C 3.245 1.601 1.819; O 1.500 1.181 0.248; H 1.240 3.487 1.576; H 2.741 4.194 0.952; H 1.425 3.783 -0.160; H 3.234 2.091 -0.262; H 4.078 2.264 2.062; H 3.636 0.593 1.673; H 2.558 1.583 2.668"}}, {"species": "Zr(OMe)3", "name": "trimethoxozirconium", "formula": "C3H9O3Zr", "spin": "doublet", "⟨S²⟩_in_ωB97M-V": 0.751, "starts_relaxed": {"by the learned potential": 32, "by DFT, until clearly higher": 1}, "in_PBE0-D3(BJ)": {"bonds_to_the_centre": [{"ligand": "OMe", "count": 3, "distances_Å": {"Zr–O": 1.922}, "bond_order": 0.99, "relaxed_force_constant_N_per_m": 376, "ligand's_intrinsic_charge_e": -0.39}], "angles_degrees": {"O–Zr–O": [120]}, "centre's_charge_e": {"intrinsic": 1.18, "Bader": 2.04}, "centre's_intrinsic_spin_population": 1.05, "dipole_moment_D": 0.02, "highest_filled_level_eV": -4.37, "orbital_gap_eV": 3.2, "zero_point_energy_kJ_per_mol": 324.6, "entropy_at_298_K_J_per_mol_K": 470, "strongest_harmonic_infrared_bands_[cm⁻¹,km/mol]": [[526, 232], [1181, 38], [1207, 1422], [3007, 354], [3076, 207]], "atoms_Å": "Zr 0.000 0.000 0.000; C -3.122 -0.926 0.592; O -1.811 -0.550 0.332; H -3.511 -0.404 1.472; H -3.182 -2.003 0.779; H -3.768 -0.691 -0.260; C 1.461 -0.836 -2.849; O 0.862 -0.477 -1.650; H 1.580 0.039 -3.496; H 0.855 -1.576 -3.383; H 2.452 -1.267 -2.674; C 1.647 1.797 2.238; O 0.945 1.039 1.312; H 1.871 1.204 3.130; H 1.061 2.669 2.547; H 2.593 2.152 1.817"}}, {"species": "OiPr", "name": "isopropoxyl radical", "formula": "C3H7O", "smiles": "CC(C)[O]", "spin": "doublet", "⟨S²⟩_in_ωB97M-V": 0.754}], "run_times": ["search over shapes, conformers and spins, with the learned potential OrbMol-v2, 3 runs (11 to 27 atoms): 14 to 181 s each on 4 vCPUs (AMD EPYC).", "PBE0-D3(BJ) relaxations and vibrations, in the DFT code (27 atoms): 475 s on 16 vCPUs (AMD EPYC).", "single points in four functionals, with PBE0's charges and bond orders, in the DFT code (27 atoms): 203 s on 16 vCPUs (AMD EPYC).", "PBE0-D3(BJ) relaxations and vibrations, in the DFT code (16 atoms): 295 s on 8 vCPUs (AMD EPYC).", "single points in four functionals, with PBE0's charges and bond orders, in the DFT code (16 atoms): 196 s on 8 vCPUs (AMD EPYC).", "PBE0-D3(BJ) relaxations and vibrations, in the DFT code (11 atoms): 35 s on 4 vCPUs (AMD EPYC).", "single points in four functionals, with PBE0's charges and bond orders, in the DFT code (11 atoms): 49 s on 4 vCPUs (AMD EPYC).", "PBE0 single points without and with spin–orbit coupling, in the DFT code (27 atoms): 26 s on 8 vCPUs (AMD EPYC).", "CCSD(T) in a triple-zeta basis, and MP2 in a quadruple-zeta one, in the DFT code (27 atoms): 43 s on one H200.", "PBE0 single points without and with spin–orbit coupling, in the DFT code, 2 runs (11 to 16 atoms): 33 to 193 s each on 4 vCPUs (AMD EPYC).", "CCSD(T) in a triple-zeta basis, and MP2 in a quadruple-zeta one, in the DFT code, in which at least one calculation stopped for want of memory (16 atoms): 143 s on 16 vCPUs (AMD EPYC).", "CCSD(T) in a triple-zeta basis, and MP2 in a quadruple-zeta one, in the DFT code (16 atoms): 980 s on 32 vCPUs (AMD EPYC).", "CCSD(T) in a triple-zeta basis, and MP2 in a quadruple-zeta one, in the DFT code (11 atoms): 95 s on 8 vCPUs (AMD EPYC).", "PBE0-D3(BJ) single points of the two unrelaxed fragments, in the DFT code (16 atoms): 22 s on 8 vCPUs (AMD EPYC)."]}